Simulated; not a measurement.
{"material": "amorphous La₂₉Ti₂₆Ta₂₄Si₂₁ oxide", "family": "optical oxide films and glasses", "design": {"base": "Ti", "second": "Ta", "second_percent": 24, "third": "Si", "third_percent": 21, "fourth": "La", "fourth_percent": 29}, "nominal_atomic_percent": {"La": 9.75, "O": 66.39, "Si": 7.06, "Ta": 8.07, "Ti": 8.74}, "method": "The learned potential PET-MAD-S 1.6 cooled 6 melts of about 101 atoms (starting temperature 3300 to 3800 K) at 73 to 84 K/ps, with its pressure corrected to DFT's, to 45% of their starting temperature, and then to 300 K in a few ps. r²SCAN+rVV10 then relaxed each glass's atoms and volume at 0 K. Springs kept the hot anions from pairing. So fast a quench leaves more disorder than a real glass has, and the composition may really crystallise or unmix. VASP then calculated the cells in r²SCAN+rVV10 at one k-point, without spin. A cell counts as relaxed if no force is over 0.15 eV/Å. A learned potential proposes how the ions follow a strain or a field, and directions in which it slides are pinned. That can leave one cell's modulus a fifth too high. The moduli are Voigt's averages, an upper bound. Neighbours are counted within 1.32 times the cation's usual distance to its three nearest anions, and their means are over the cations. The mean bond length averages each kind of bond's median. The formation energy is from the elements' crystals and molecules, whose runs had their own cutoff and k-meshes, with no correction. The electrons' responses are plain r²SCAN's. The spectrum is of independent electrons on a finer mesh, with the empty bands raised by HSE06's shift. Tauc's line is fitted where α is 30,000 to 200,000 per cm, and no gap is given where it ends well below the cells' lowest transitions. The index is at 633 nm, from ε∞ in a finite field, with that spectrum's dispersion.", "check_against_measurements": {"summary": "Against measurements on dense films and bulk glasses of oxides and oxynitrides, this method's mean error, and its root-mean-square error in a change, were: density 1% low and 5% (45 cases); Young's modulus 18% low and 21% (29 cases); index 1% high and 3% (34 cases); dielectric constant κ 3% low and 37% (76 cases); Tauc gap 13% low and 23% (31 cases, and 1 with no value). Over amorphous materials of all sorts, they were 1% high and 2% for 50 bond lengths, and 1% high and 13% for 53 coordination numbers. No formation energy or thermal conductivity was compared.", "properties": {"density": {"bar": "met", "least_change_taken_as_resolved": "12%"}, "Young's modulus": {"bar": "missed, with an error in a change of 21% (23% among films), against a bar of 11% and 64% for predicting no change", "least_change_taken_as_resolved": "26%"}, "refractive index": {"bar": "missed, with an error in a change of 4.1% among films, against a bar of 3.5% and 19% for predicting no change", "least_change_taken_as_resolved": "7%"}, "dielectric constant κ": {"bar": "missed, with an error in a change of 37% (45% among films), against a bar of 15% and 90% for predicting no change", "least_change_taken_as_resolved": "57%"}, "Tauc gap": {"bar": "missed, with an error in a change of 23%, against a bar of 9% and 39% for predicting no change", "least_change_taken_as_resolved": "26%"}, "mean bond length": {"bar": "missed, with an error in a change of 2.7% among films, against a bar of 2% and 22% for predicting no change", "least_change_taken_as_resolved": "4%"}, "mean coordination number": {"bar": "missed, with an error in a change of 13% (15% among films), against a bar of 10% and 69% for predicting no change", "least_change_taken_as_resolved": "17%"}}}, "density_g_per_cm3": {"mean": 5.605, "standard_error": 0.059, "cells": 6}, "youngs_modulus_gpa": {"mean": 91.026, "standard_error": 6.375, "cells": 5}, "refractive_index": {"mean": 2.048, "standard_error": 0.009, "cells": 4}, "static_dielectric_constant": {"mean": 18.939, "standard_error": 0.744, "cells": 4}, "tauc_gap_ev": {"mean": 4.502, "standard_error": 0.023, "cells": 4}, "mean_coordination": {"mean": 5.847, "standard_error": 0.064, "cells": 6}, "mean_bond_length_angstrom": {"mean": 2.123, "standard_error": 0.004, "cells": 6}, "formation_energy_ev_per_atom": {"mean": -3.329, "standard_error": 0.006, "cells": 6}, "reuss_lower_bound_on_youngs_modulus_gpa": 79.383, "neighbours": {"La": {"O": {"number": 7.864, "median_distance_angstrom": 2.526}}, "O": {"La": {"number": 1.157, "median_distance_angstrom": 2.526}, "Si": {"number": 0.421, "median_distance_angstrom": 1.63}, "Ta": {"number": 0.688, "median_distance_angstrom": 1.963}, "Ti": {"number": 0.693, "median_distance_angstrom": 1.909}}, "Si": {"O": {"number": 4.024, "median_distance_angstrom": 1.63}}, "Ta": {"O": {"number": 5.633, "median_distance_angstrom": 1.963}}, "Ti": {"O": {"number": 5.245, "median_distance_angstrom": 1.909}}}, "spectrum": {"note": "Near and below the gap it includes the defect states that so fast a quench leaves.", "photon_energy_ev": [3.5, 4.0, 4.5, 5.0, 5.5, 6.0, 6.5, 7.0, 7.5], "epsilon_2": [0.0, 0.0, 0.016, 0.433, 1.534, 2.554, 3.483, 4.272, 4.401]}, "notes_on_the_results": {"remarks": ["Cell 2 gave no elastic constants. They came out unstable, which this method's noise can cause.", "HSE06's highest filled and lowest empty levels at Γ, which may be a defect's, lie 4.65, 4.46, 4.45, 4.22 eV apart in the cells. It puts the six levels on each side of the gap 1.21 eV further apart, on average, than r²SCAN does.", "Tauc's line is fitted to the cells' mean r²SCAN spectrum of independent electrons, raised by that much, where α is 30,000 to 200,000 cm⁻¹. α first reaches 10,000 cm⁻¹ at 4.75 eV and 100,000 cm⁻¹ at 5.30 eV.", "The cells' own indices are 2.050, 2.025, 2.048, 2.069, and those cells' mean density is 5.658 g/cm³."]}, "run_times": ["melt and quench on the learned potential PET-MAD-S 1.6 (with VASP's single points, to correct its pressure), 6 runs (99 to 101 atoms): 6,415 to 9,959 s each on 4 vCPUs (AMD EPYC).", "r²SCAN+rVV10 relaxation in VASP, 6 runs (99 to 101 atoms): 720 to 6,295 s each on 16 vCPUs (AMD EPYC, Intel Xeon).", "r²SCAN response to a field in VASP, 4 runs (99 to 101 atoms): 1,494 to 3,068 s each on 16 vCPUs (AMD EPYC, Intel Xeon).", "r²SCAN+rVV10 force constants in VASP, 4 runs (99 to 101 atoms): 1,261 to 1,663 s each on 16 vCPUs (AMD EPYC, Intel Xeon).", "r²SCAN+rVV10 elastic constants in VASP, 5 runs (99 to 101 atoms): 1,446 to 2,418 s each on 16 vCPUs (AMD EPYC, Intel Xeon).", "HSE06 levels in VASP, 4 runs (99 to 101 atoms): 296 to 678 s each on 16 vCPUs (AMD EPYC).", "r²SCAN optical spectrum in VASP, 4 runs (99 to 101 atoms): 682 to 1,297 s each on 16 vCPUs (AMD EPYC, Intel Xeon).", "r²SCAN+rVV10 elastic constants in VASP, with no result: 1,748 s on 16 vCPUs (AMD EPYC).", "r²SCAN response to a field in VASP (again, by damped steps, as the Born charges had missed their sum rule) (99 atoms): 1,979 s on 16 vCPUs (Intel Xeon)."]}